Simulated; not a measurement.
{"formula": "CsRbCdCl4", "space_group": "I4mm", "property": "spin–orbit splittings at the band edges", "method": {"name": "r²SCAN with spin–orbit coupling", "program": "dft", "known_error": "In our tests on 11 semiconductors with no atom heavier than tellurium, r²SCAN's split-off energies were typically 5% under the measured ones (in Carrier and Wei, arXiv:cond-mat/0403409), while its gaps are usually too narrow, and its spin splittings have had only one test against measurement (Sakano et al., arXiv:1205.3005)."}, "notes": ["The bands, and so the gap, were made self-consistent with spin–orbit coupling, with no atom moved.", "Coordinates of k are in the reciprocal axes of the conventional cell.", "The remaining notes are on the crystal's structure and ground state.", "The gap of a halide in r²SCAN+rVV10 is typically 25 to 35% too narrow, by our tests."], "structure": {"cell": {"a": 5.2, "c": 16.507}, "sites": [["Cs", "2a", 0, 0, 0], ["Rb", "2a", 0, 0, 0.2811], ["Cd", "2a", 0, 0, 0.6405], ["Cl", "2a", 0, 0, 0.4825], ["Cl", "2a", 0, 0, 0.798], ["Cl", "4b", 0, 0.5, 0.1452]], "relaxed_in": "r²SCAN+rVV10", "starting_structure": "a calculated one from the Alexandria database"}, "values": {"r²SCAN_gap_without_the_coupling_eV": 3.86, "r²SCAN_gap_with_the_coupling_eV": 3.86, "valence_top_at": "zone-boundary point k = (0.5, 0.5, 0)", "conduction_bottom_at": "Γ", "valence_spin_splitting_meV": 0, "valence_spin_splitting_coefficient_α_eV_Å": "under 0.05", "conduction_spin_splitting_meV": 0, "conduction_spin_splitting_coefficient_α_eV_Å": "under 0.05"}, "ground_state": {"method": "r²SCAN+rVV10", "program": "dft", "energy_above_hull_meV_per_atom": 14, "magnetic_order": "none"}, "notes_on_the_results": {"notes": ["Without the coupling, neither edge is a threefold level that lies clear of the other bands, so no split-off energy is given.", "Spins at the valence edge: the band's two branches lie within 1 meV of each other. Near the zone-boundary point k = (0.5, 0.5, 0) they have no splitting that is linear in k, or one with a coefficient under 0.05 eV Å. The fit gives about 0.030, which is too small to be resolved here.", "Spins at the conduction edge: the band's two branches lie within 1 meV of each other. Near Γ they have no splitting that is linear in k, or one with a coefficient under 0.05 eV Å. The fit gives about 0.013, which is too small to be resolved here."]}, "run_times": {"this_property": ["r²SCAN single point, 2 runs (7 atoms): 5 s (36 k-points) and 8 s (200 k-points) on 4 vCPUs (AMD EPYC).", "r²SCAN single point with band energies, 2 runs (7 atoms, 36 k-points): 7 s (bands at 19 k-points) and 9 s (bands at 50 k-points) on 4 vCPUs (AMD EPYC).", "r²SCAN+SOC single point with band energies (7 atoms, 36 k-points, with a search for the band edges over many further k-points): 20 s on 16 vCPUs (Intel Xeon).", "Together these used 7.3 vCPU-minutes."]}}